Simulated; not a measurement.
{"formula": "W3Te2Se2S2", "space_group": "P3m1", "property": "band gap under pressure", "method": {"name": "r²SCAN+rVV10, from cells of slightly less and more volume with the shape and atoms relaxed, at 0 K", "program": "dft", "known_error": "In our tests of r²SCAN on nine mostly stiff crystals without moments, the gap's dE/d ln V was on average 1.0 eV from the measured one and its dE/dP 7 meV per GPa, though a soft crystal's error per GPa can be many times that."}, "notes": ["Its molecules, chains or layers are only weakly bound to one another, so the modulus, and any slope per GPa, is rough."], "caution": "Some of these results are doubtful; see the notes after them.", "values": {"gap_slope_with_pressure_meV_per_GPa": 4.3, "gap_slope_with_log_volume_eV": -0.15, "least_direct_gap_slope_with_log_volume_eV": -1.48, "hydrostatic_bulk_modulus_GPa": 34.5}, "structure": {"cell": {"a": 3.323, "c": 20.616}, "sites": [["W", "1a", 0, 0, 0], ["W", "1a", 0, 0, 0.3669], ["W", "1b", "1/3", "2/3", 0.6743], ["Te", "1b", "1/3", "2/3", 0.0916], ["Te", "1b", "1/3", "2/3", 0.9083], ["Se", "1b", "1/3", "2/3", 0.2865], ["Se", "1b", "1/3", "2/3", 0.4472], ["S", "1a", 0, 0, 0.6009], ["S", "1a", 0, 0, 0.7478]], "relaxed_in": "r²SCAN+rVV10", "starting_structure": "a calculated one from the Alexandria database"}, "ground_state": {"method": "r²SCAN+rVV10", "program": "dft", "energy_above_hull_meV_per_atom": 81, "band_gap_eV": 0.06, "band_gap_with_spin_orbit_eV": 0.0, "magnetic_order": "none"}, "notes_on_the_results": {"notes": ["With 1% less and more volume (steps of 0.01 in ln V), and the shape and atoms relaxed, the pressure changes by +0.37 and −0.31 GPa, which is a bulk modulus of 34.5 GPa. Each 1% of volume changes a by 0.11% and c by 0.77%.", "The r²SCAN+rVV10 gap changes by +2 meV when squeezed and by −1 meV when stretched, so dE/d ln V is −0.15 eV and dE/dP is 4.3 meV per GPa.", "The least direct gap changes by +15 meV when squeezed and by −15 meV when stretched, so its dE/d ln V is −1.48 eV and its dE/dP is 43.1 meV per GPa.", "Its elastic constants didn't settle whether the structure is mechanically stable, and these results are for it with its symmetry kept.", "A slope of under 1 eV in the volume is within the method's error, so even its sign is unsure.", "Spin–orbit coupling closes the gap in r²SCAN+rVV10, so these values, which leave it out, may be far off.", "The remaining notes are on the crystal's structure and ground state.", "In r²SCAN+rVV10, a gap as narrow as this crystal's is often half the real one, or less.", "Spin–orbit coupling takes the ground state's density of states at the Fermi level from 0.00 to 0.04 per eV per atom."]}, "run_times": {"this_property": ["r²SCAN+rVV10 relaxation in a fixed cell, 5 runs (9 atoms, 450 k-points): from 6 s (1 step) to 72 s (6 steps) on 16 vCPUs, summing to 2.6 min.", "r²SCAN+rVV10 single point with band energies, 3 runs (9 atoms, 288 k-points, bands at 175 k-points): 11 to 12 s each on 16 vCPUs (AMD EPYC), summing to 35 s.", "Together these used 51 vCPU-minutes."]}}